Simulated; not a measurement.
{"formula": "K4PbPu3O12", "space_group": "R-3", "property": "magnetic ordering temperature, exchange couplings and magnons", "method": {"name": "r²SCAN+U (U = 1 eV on Pu) fit to collinear orders' energies, with a classical Monte Carlo", "program": "The DFT code and UppASD 6.0.2", "known_error": "Our tests had too few crystals with such spins to give its error."}, "notes": ["These values belong to the calculated collinear order, which may well not be the real one, and another order would have others.", "The couplings are from the energies of collinear orders, with the relaxed crystal held. 52 runs were made, in cells of up to 80 atoms. The k-meshes have 7 to 18 points.", "The Curie–Weiss temperature is much rougher than an ordering temperature, and can have the wrong sign where couplings compete.", "With the same couplings, quantum spins S would have mean-field and Curie–Weiss temperatures (S + 1)/S times as large as these classical ones.", "With a U the couplings and magnons may still be too strong. Classical spins order too low, which can hide that in the temperature.", "The remaining notes are on the crystal's structure and ground state.", "An order of f orbitals can distort a crystal far more here than it really does.", "With spin–orbit coupling a gap in r²SCAN+U is usually too narrow, so it needn't be nearer the real one than the gap without.", "r²SCAN+U can choose the wrong magnetic order, or give one to a crystal that really has none."], "caution": "Some of these results are doubtful; see the notes after them.", "structure": {"cell": {"a": 12.202, "c": 7.455}, "sites": [["K", "3a", 0, 0, 0], ["K", "9e", 0.5, 0, 0], ["Pb", "3b", 0, 0, 0.5], ["Pu", "9d", 0.5, 0, 0.5], ["O", "18f", 0.0163, 0.2583, 0.0158], ["O", "18f", 0.0762, 0.1849, 0.6901]], "relaxed_in": "r²SCAN+U (U = 1 eV on Pu)", "starting_structure": "a calculated one from the Alexandria database"}, "values": {"neel_temperature_K": null}, "ground_state": {"method": "r²SCAN+U", "program": "dft", "energy_above_hull_meV_per_atom": 39, "magnetic_order": "antiferromagnetic"}, "notes_on_the_results": {"notes": ["Because of the f moments of Pu, none of the figures below is given as a value.", "They are fitted to E = −Σ J e·e over pairs of unit vectors, so a positive J favours parallel spins. There are 30 couplings, out to 8.6 Å, which take in those of longer bonds. Of the couplings, 15 are too small to tell from none, and taken as none. The fit misses the energies by 0.12 meV per spin, where those energies span 17 meV per spin. The spins are Pu 2.0 μB, by the orders' net moments. Spin–orbit coupling is left out, and the functional describes the f moments of Pu badly, so what follows may be far from the truth. One of the orders lies 2.4 meV per spin below the calculated order.", "The chief couplings in meV, each with the first atom's number of such neighbours and how their spins lie: Pu–Pu +3.13 (1.33 at 4.31 Å, parallel), +3.11 (2.67 at 4.31 Å, half opposed), −0.38 (1.33 at 6.10 Å, opposed), −0.37 (1.33 at 6.10 Å, half opposed), −0.36 (2.67 at 6.10 Å, 25% opposed), −0.35 (1.33 at 6.10 Å, half opposed), −0.34 (1.33 at 6.10 Å, half opposed), −3.56 (0.667 at 8.62 Å, parallel), −3.48 (0.667 at 8.62 Å, opposed), −3.45 (0.667 at 8.62 Å, opposed), +0.15 (0.667 at 8.62 Å, opposed), −0.13 (1.33 at 8.62 Å, opposed).", "All of one atom's couplings add up to: Pu +6.52 meV. In such a sum each counts as positive where it favours this order. In the model, parallel spins lie 2.0 meV per spin above this order, with the structure held.", "Cooled in UppASD, the model ends in a spiral or canted state, 3.4 meV per spin below this order. That gain is 50.9% of the cooled state's energy. In that state the Pu–Pu pairs at 4.31 Å that are opposed in this order have a mean cosine of +0.50, and the Pu–Pu pairs at 8.62 Å that are parallel in this order have a mean cosine of −1.00.", "In a classical Monte Carlo (UppASD) the cooled state orders at 26 K, against 51 K in mean field. That state isn't the collinear order that was calculated. The order's stiffness depends on distant couplings, which stand in for all longer ones, so the Monte Carlo's figure is rough. The Curie–Weiss temperature is +9.8 K for these classical spins.", "The remaining notes are on the crystal's structure and ground state.", "The crystal's relaxation began in space group Im-3m with 20 atoms in the primitive cell, and didn't keep that symmetry.", "The ground state's moments on plutonium are the spins alone, without the orbital moments that spin–orbit coupling brings. The real moments on plutonium, and their order, may be quite different, or they may vanish.", "The ground state's band edges weren't searched for again with spin–orbit coupling, so its gap with that may be too wide."]}, "run_times": {"this_property": ["r²SCAN+U single point, 52 runs (spin-polarised): from 78 s (40 atoms, 18 k-points) to 8.6 min (80 atoms, 12 k-points) on 16 vCPUs, summing to 3.5 h.", "UppASD, classical Heisenberg Monte Carlo temperature scan with the model's ground state (6 spins and 48 couplings per cell, supercells of some thousands of spins): 23 s on 16 vCPUs (AMD EPYC).", "Together these used 57 vCPU-hours."]}}